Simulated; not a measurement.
{"formula": "Al2Si2O7", "space_group": "C2/m", "property": "point defect", "of": {"defect": "F on O's site", "site": ["O", "2c", 0, 0, 0.5]}, "method": {"name": "HSE06 supercell at one k-point, with the atoms held where r²SCAN left them after a search in PBEsol, and corrected for its size", "program": "VASP 6.6.1, with our DFT code for the band gap and the permittivities, and pydefect 0.10.1 for the correction"}, "notes": ["Charges from +1 to −1 were calculated, in a supercell of 88 atoms whose images lie 9.7 Å apart. There, at one mean-value k-point, away from Γ, VASP relaxed eleven defect structures with PBEsol, and then, with r²SCAN, the best at each charge that the defect held. A relaxation stops, often at its first step in the second functional, once it is predicted to gain under 4 meV more in the first or 8 meV in the second, and that gain is counted. One that runs out of steps may have up to 50 meV left. The size correction (after Kumagai and Oba) uses a static permittivity of 7.7 to 18.7 by axis. Of two sites it is on the one that is lowest at a charge of +1, by 0.49 eV in PBEsol. Its other charges were started only there, and on another site its levels may differ.", "The remaining notes are on the crystal's structure and ground state.", "The gap in r²SCAN is typically 20 to 30% too narrow, by our tests."], "caution": "Some of these results are doubtful; see the notes after them.", "structure": {"cell": {"a": 6.014, "b": 7.963, "c": 4.63, "beta": 104.07}, "sites": [["Al", "4g", 0, 0.3137, 0], ["Si", "4i", 0.233, 0, 0.4004], ["O", "2c", 0, 0, 0.5], ["O", "4i", 0.413, 0, 0.7333], ["O", "8j", 0.2307, 0.1702, 0.2038]], "relaxed_in": "r²SCAN", "starting_structure": "a calculated one from the Open Quantum Materials Database"}, "values": {"host_band_gap_eV": 7.29, "stable_charges": null, "transition_levels": [{"charges": "+1/-1", "above_valence_band_eV": null, "below_conduction_band_eV": null}]}, "ground_state": {"method": "r²SCAN", "program": "our DFT code", "energy_above_hull_meV_per_atom": 81, "magnetic_order": "none"}, "notes_on_the_results": {"notes": ["The perfect crystal gains by a distortion that a defect or a carrier set off in another calculation, so it is probably unstable at 0 K, and these numbers are for the undistorted form.", "VASP then ran HSE06 on three of the defect's structures and on the perfect cell, with the atoms held. Those are the states that were stable in r²SCAN or might become so, and the hybrid hasn't tested any other charge. The valence-band top is the perfect cell's highest level, moved by r²SCAN's step from its k-point to the true top, and the gap of 7.3 eV is HSE06's by our DFT code.", "As the Fermi level rises through the gap, the defect's charge seems to go from +1 to −1. (+1/−1) isn't settled: at a charge of 0, not every starting structure settled in the search for a distortion that traps its electron. Whatever that state's energy, the charges +1 and −1 cross 5.30 eV above the valence-band top and 2.00 eV below the conduction-band bottom, so the donor level is at least that deep. The charge of −1 may not be stable at all, since the state at a charge of 0 may lie lower.", "Counting from the valence-band top, the study from r²SCAN's energies, in the same gap, has (+1/−1) unsettled at 5.27 eV.", "At a charge of +1, it has 2 Si at 1.70 to 1.76 Å, where O had 2 Si at 1.58 Å, and lies 0.3 Å off the site. At a charge of −1, it has 1 Si at 1.78 Å and 1 Al at 2.02 Å, where O had 2 Si at 1.58 Å (of which 2 Si are now 2.36 to 3.33 Å away), and lies 2.7 Å off the site.", "It didn't settle on every site, so a lower one may have been missed. Not every starting structure settled in the search for a distortion that traps an electron at a charge of +1, so a lower state at a charge of 0 may have been missed.", "These further numbers aren't settled. By HSE06's own states, at +1, 0 and −1, (+1/0) lies 0.58 eV inside the conduction band.", "At a charge of −1 it has moved so far that it is really an interstitial beside a vacancy. Only the nearest neighbours are listed, so longer bonds may be left out.", "HSE06 often makes so wide a gap too narrow, by a few tenths of an eV or, in the widest, by over 2 eV, so levels may lie further from one edge or both than is given, and one just inside the true gap may be missed.", "The remaining notes are on the crystal's structure and ground state.", "Another structure of this formula, one from the Materials Project in space group C2/c, lies 73 meV per atom below the crystal."], "on_the_method": {"known_error": "Twenty donors' levels were 0.13 eV from measured ones on average, but the eight deeper than 0.1 eV were 0.3 off and the worst 1.2."}}, "run_times": {"this_property": ["Our DFT code, r²SCAN single point (11 atoms, 80 k-points): 5 s on 4 vCPUs (AMD EPYC).", "Our DFT code, HSE06 single point with band energies (11 atoms, 48 k-points, bands at 1 k-point): 17 s on 16 vCPUs (AMD EPYC).", "Our DFT code, r²SCAN single point with band energies (11 atoms, 192 k-points, bands at 4 k-points): 8 s on 4 vCPUs (AMD EPYC).", "Our DFT code, r²SCAN DFPT Γ-point phonons, permittivity and Born charges with their ground state (11 atoms, 80 k-points, further k-points of its own for the field's response): 12 s on 16 vCPUs (AMD EPYC).", "pydefect, finite-size charge corrections, 18 runs: 2 to 4 s each on 4 vCPUs, summing to 43 s.", "Its runs, timed or not, include those on the perfect crystal, and the semilocal search for the defect's structures."]}}